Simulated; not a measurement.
{"material": "amorphous Ti₅₁Hf₂₆Nb₁₈Al₅", "nominal_atomic_percent": {"Al": 5.0, "Hf": 26.0, "Nb": 18.0, "Ti": 51.0}, "how_its_cells_were_made": "The learned potential PET-MAD-S 1.6 cooled 6 melts of about 100 atoms (starting temperature 2300 to 2600 K) at 28 to 250 K/ps, with its pressure corrected to DFT's, to 45% of their starting temperature, and then to 300 K in a few ps. VASP, in r²SCAN at one k-point, without spin, then relaxed each glass's atoms and volume at 0 K. So fast a quench leaves more disorder than a real glass has, and the composition may really crystallise or unmix.", "cell": "Number 6 of 6. One cell's values scatter about the glass's.", "atoms_in_the_cell": {"Al": 5, "Hf": 27, "Nb": 19, "Ti": 53}, "structure": {"method": "A learned potential's quench, relaxed in r²SCAN by VASP.", "cubic_cell_side_angstrom": 12.504, "positions_angstrom": {"Al": [[2.91, 9.23, 4.06], [0.67, 12.31, 2.33], [5.95, 10.98, 8.53], [0.27, 7.07, 2.41], [3.79, 5.46, 1.41]], "Hf": [[0.36, 9.73, 10.06], [9.09, 2.86, 7.01], [11.27, 12.11, 10.76], [7.85, 7.81, 12.03], [4.17, 6.57, 11.4], [0.54, 7.41, 5.2], [5.16, 0.87, 3.19], [6.68, 3.06, 4.93], [10.0, 9.4, 9.11], [5.71, 3.07, 7.89], [8.67, 6.39, 2.1], [0.28, 9.54, 0.63], [9.41, 6.41, 9.71], [6.74, 0.54, 6.61], [4.76, 10.7, 5.91], [6.48, 5.24, 0.27], [8.09, 3.36, 9.77], [3.2, 7.72, 6.51], [1.55, 0.66, 6.71], [7.17, 10.73, 11.15], [8.07, 10.33, 6.64], [11.23, 4.14, 8.95], [1.09, 5.35, 7.41], [8.72, 0.01, 8.94], [7.95, 8.73, 3.99], [10.55, 12.02, 1.43], [6.08, 0.92, 10.24]], "Nb": [[7.5, 3.51, 2.32], [12.23, 8.01, 7.78], [1.55, 12.34, 9.46], [8.75, 0.29, 11.87], [9.8, 2.48, 1.3], [2.97, 6.34, 3.87], [11.42, 1.33, 8.24], [4.02, 5.51, 8.47], [2.68, 4.11, 5.54], [12.11, 12.2, 4.93], [11.7, 11.25, 7.86], [2.73, 1.44, 1.6], [6.53, 5.88, 9.93], [1.22, 10.17, 6.08], [5.75, 7.75, 1.94], [10.41, 7.08, 4.18], [2.88, 10.8, 1.42], [7.41, 8.57, 9.16], [12.47, 4.74, 4.35]], "Ti": [[10.03, 9.79, 12.02], [11.84, 2.81, 6.05], [4.14, 1.67, 5.77], [9.69, 4.04, 4.23], [1.48, 4.2, 2.22], [2.42, 3.67, 12.31], [11.22, 4.79, 1.88], [9.64, 11.05, 3.95], [4.92, 2.78, 0.84], [1.46, 12.12, 12.13], [0.05, 2.0, 0.59], [10.46, 8.99, 2.16], [3.97, 3.49, 3.39], [1.96, 4.9, 10.12], [5.2, 9.21, 12.39], [2.92, 8.09, 1.59], [12.13, 4.52, 11.77], [5.14, 5.44, 5.98], [3.96, 11.34, 10.66], [7.81, 5.98, 5.05], [3.32, 1.48, 10.98], [10.46, 2.32, 11.02], [5.97, 7.81, 7.19], [8.86, 7.69, 6.95], [5.15, 12.36, 0.36], [1.64, 2.01, 4.13], [12.29, 6.85, 10.19], [4.03, 0.38, 8.17], [7.55, 0.46, 1.69], [2.25, 7.5, 9.14], [2.64, 2.82, 8.28], [9.71, 0.22, 6.22], [1.4, 6.44, 12.45], [10.92, 7.08, 0.11], [0.58, 2.24, 10.29], [0.29, 9.81, 3.52], [7.07, 11.54, 4.13], [4.75, 8.72, 9.56], [11.57, 2.03, 3.27], [4.9, 3.73, 10.57], [10.6, 5.61, 6.52], [10.86, 9.46, 5.82], [7.95, 10.13, 1.44], [9.31, 4.86, 12.16], [5.15, 10.35, 2.61], [2.77, 10.24, 8.25], [5.27, 7.98, 4.59], [5.81, 5.56, 3.25], [2.66, 9.0, 11.53], [7.3, 2.55, 12.28], [2.57, 11.92, 4.21], [7.69, 5.29, 7.6], [8.91, 1.36, 3.81]]}}, "density": {"method": "The volume that VASP's r²SCAN gave after the learned potential's quench.", "known_error": "Against 31 measured amorphous metals it was 3% high on average, and its root-mean-square error in a change was 9%.", "g_per_cm3": 7.86}, "resistivity": {"method": "Calculated by the Kubo–Greenwood formula, in r²SCAN without spin, by our plane-wave PAW DFT code, at 500 eV on a shifted 3×3×3 mesh. The formula's delta function is broadened to a half-width of 0.1 eV at 1/e of its height. The conductivity is averaged over the axes. The structure is VASP's relaxed one, with no thermal motion, so the temperature enters only by the Fermi function. Spin–orbit coupling, localisation beyond the cell, and a real sample's impurities, voids and surfaces are left out.", "known_error": "It narrowly missed our bar on 93 measured amorphous metals with under 40% of Mn, Fe and Co. It was about 10% low on average, and the root-mean-square error of the logarithm was 26% (32% among films), against 53% for one constant. By a split made afterwards, the 71 that are based on transition metals give 21% against 28%, with 83% of clearly different pairs in the right order, where our bar is 85%. All ten that measure over 300 µΩ cm came out at 0.4 to 0.7 of that. Only one of the 93 held nitrogen, and none was a boride or phosphide of an early transition metal.", "cautions": ["Some of these results are doubtful; see the notes after them."], "at_300_k_microohm_cm": 171.0, "at_other_broadenings_microohm_cm": {"0.05 eV": 176.0, "0.2 eV": 162.0, "0.4 eV": 155.0}, "notes_on_the_results": {"cautions": ["In this cell, the program found no broadening at which the conductivity is level at 300 K.", "Among the checked alloys that were calculated at 100 to 200 µΩ cm, one constant did as well as this method (22%), so a small difference from another such alloy may not be real."]}}, "density_of_states": {"method": "Our sums over the same levels, in r²SCAN without spin, by our plane-wave PAW DFT code, each broadened by exp(−x²/s²) with s = 0.15 eV, and counting both spins.", "known_error": "It wasn't checked against measurements. A measured Sommerfeld coefficient is larger than the bare one, by the electrons' coupling to vibrations and spins.", "at_the_fermi_level_per_ev_and_atom": 1.1}, "run_times": ["r²SCAN ground state and Kubo–Greenwood sums in our DFT code (104 atoms): 548 s on 16 vCPUs (AMD EPYC)."]}